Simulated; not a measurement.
{"formula": "CuAsO2", "space_group": "C2", "property": "infrared spectrum", "method": {"name": "r²SCAN, from the harmonic vibrations at Γ and the Born charges", "program": "dft", "known_error": "In our tests of r²SCAN on 200 measured infrared and Raman lines of 41 crystals, half of the frequencies were within 1.6% and nine in ten within 7%, soft ones worst, but no intensity was compared with a measurement."}, "notes": ["By symmetry, the optical modes are 11A + 10B, seen in both Raman and infrared spectra.", "Only a few kinds of bond are examined in naming a mode's motion, so it may also stretch others.", "The lines are at their harmonic, transverse frequencies. Stability away from Γ wasn't calculated. Intensities are areas, averaged over directions and for a mole of the formula as it's written. A relative one has the largest as 100. Brackets give the direction of the field that is absorbed. Only the main shares of the kinetic energy are given.", "The remaining notes are on the crystal's structure and ground state.", "r²SCAN binds monovalent Cu in oxides too weakly against divalent Cu and the metal, by about 0.1 eV for each Cu atom in our test against measurement. So it makes Cu₂O unstable against CuO and Cu, though the real one is stable.", "r²SCAN puts Cu's and Ag's filled d levels too high, so such a compound's gap is typically 0.8 to 1.5 eV too narrow, and can close."], "caution": "Some of these results are doubtful; see the notes after them.", "structure": {"cell": {"a": 8.594, "b": 4.775, "c": 6.131, "beta": 111.03}, "sites": [["Cu", "4c", 0.1318, 0, 0.3233], ["As", "4c", 0.1462, 0.9941, 0.8204], ["O", "4c", 0.2426, 0.3825, 0.3442], ["O", "4c", 0.2411, 0.3423, 0.8921]], "relaxed_in": "r²SCAN", "starting_structure": "a calculated one from the Alexandria database"}, "values": {"infrared_active_lines": 21, "strongest_line_cm-1": 631, "its_intensity_km_per_mol": 582, "total_intensity_km_per_mol": 2372, "highest_polar_longitudinal_frequency_cm-1": 807, "lines": [{"frequency_cm-1": 98, "symmetry": "A (∥ b)", "relative_intensity": 0, "raman_active": true, "kinetic_energy": "Cu 47%, As 34%, O 19%"}, {"frequency_cm-1": 110, "symmetry": "B (⊥ b)", "relative_intensity": 0, "raman_active": true, "kinetic_energy": "Cu 87%"}, {"frequency_cm-1": 120, "symmetry": "A (∥ b)", "relative_intensity": 1, "raman_active": true, "kinetic_energy": "Cu 66%, As 21%"}, {"frequency_cm-1": 122, "symmetry": "A (∥ b)", "relative_intensity": 0, "raman_active": true, "kinetic_energy": "Cu 63%, As 25%"}, {"frequency_cm-1": 141, "symmetry": "A (∥ b)", "relative_intensity": 3, "raman_active": true, "kinetic_energy": "O 71%, As 26%"}, {"frequency_cm-1": 170, "symmetry": "B (⊥ b)", "relative_intensity": 1, "raman_active": true, "kinetic_energy": "Cu 48%, As 27%, O 25%"}, {"frequency_cm-1": 197, "symmetry": "A (∥ b)", "relative_intensity": 0, "raman_active": true, "kinetic_energy": "Cu 52%, O 27%, As 21%"}, {"frequency_cm-1": 223, "symmetry": "B (⊥ b)", "relative_intensity": 2, "raman_active": true, "kinetic_energy": "O 60%, Cu 25%, As 15%"}, {"frequency_cm-1": 233, "symmetry": "B (⊥ b)", "relative_intensity": 8, "raman_active": true, "kinetic_energy": "O 48%, Cu 38%"}, {"frequency_cm-1": 251, "symmetry": "B (⊥ b)", "relative_intensity": 4, "raman_active": true, "kinetic_energy": "As 71%, Cu 17%"}, {"frequency_cm-1": 293, "symmetry": "A (∥ b)", "relative_intensity": 4, "raman_active": true, "kinetic_energy": "O 58%, As 35%"}, {"frequency_cm-1": 330, "symmetry": "A (∥ b)", "relative_intensity": 11, "raman_active": true, "kinetic_energy": "O 49%, As 34%, Cu 17%"}, {"frequency_cm-1": 363, "symmetry": "B (⊥ b)", "relative_intensity": 27, "raman_active": true, "kinetic_energy": "O 68%, As 29%"}, {"frequency_cm-1": 417, "symmetry": "A (∥ b)", "relative_intensity": 0, "raman_active": true, "kinetic_energy": "O 63%, As 32%"}, {"frequency_cm-1": 426, "symmetry": "B (⊥ b)", "relative_intensity": 41, "raman_active": true, "kinetic_energy": "O 82%"}, {"frequency_cm-1": 435, "symmetry": "A (∥ b)", "relative_intensity": 42, "raman_active": true, "kinetic_energy": "O 89%"}, {"frequency_cm-1": 499, "symmetry": "B (⊥ b)", "relative_intensity": 11, "raman_active": true, "kinetic_energy": "O 89%"}, {"frequency_cm-1": 551, "symmetry": "A (∥ b)", "relative_intensity": 82, "raman_active": true, "kinetic_energy": "O 94%", "motion": "stretches As–O"}, {"frequency_cm-1": 631, "symmetry": "B (⊥ b)", "relative_intensity": 100, "raman_active": true, "kinetic_energy": "O 88%", "motion": "stretches As–O"}, {"frequency_cm-1": 763, "symmetry": "B (⊥ b)", "relative_intensity": 61, "raman_active": true, "kinetic_energy": "O 87%", "motion": "stretches As–O"}, {"frequency_cm-1": 772, "symmetry": "A (∥ b)", "relative_intensity": 8, "raman_active": true, "kinetic_energy": "O 85%", "motion": "stretches As–O"}]}, "ground_state": {"method": "r²SCAN", "program": "dft", "energy_above_hull_meV_per_atom": 73, "magnetic_order": "none"}, "notes_on_the_results": {"notes": ["The second strongest line, at 551 cm⁻¹, is 82% as strong as the strongest, so a small error could make them change places.", "The Born charges, as means over directions and each element's atoms, are 0.92 for Cu, 3.12 for As and −2.02 for O. A line's dipole needn't follow from the mean Born charges, since their principal values run from 0.56 to 1.18 for Cu and from −4.14 to −0.95 for O."]}, "run_times": {"this_property": ["r²SCAN DFPT Γ-point phonons, permittivity and Born charges with their ground state (8 atoms, 144 k-points, further k-points of its own for the field's response): 47 s on 16 vCPUs (Intel Xeon)."]}}